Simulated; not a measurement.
{"formula": "Zn4V2O9", "space_group": "P2_1", "property": "point defect", "of": {"defect": "Mn on Zn's site", "site": ["Zn", "2a", 0.285, 0.7031, 0.3885]}, "method": {"name": "r²SCAN supercell at one k-point, searched from several starting structures in PBEsol, corrected for its size, and set against HSE06's band edges", "program": "VASP 6.6.1, with our DFT code for the band edges and the permittivity, and pydefect 0.10.1 for the correction", "known_error": "Twenty-nine levels of Ti to Cu, nearly all in tetrahedral semiconductors, were 0.2 eV from measured ones on average, but both in gaps of over 3.5 eV were 0.8 too high; formation energies were 0.5 eV off for Schottky and Frenkel pairs, nearly all in halides, and a like calculation of neutral oxygen vacancies was 0.8 eV off."}, "notes": ["The remaining notes are on the crystal's structure and ground state.", "In our tests on thirteen oxides of pentavalent V, the gap in r²SCAN was from 13% narrower than the measured one to 30% wider, and more often wider."], "caution": "Some of these results are doubtful; see the notes after them.", "structure": {"cell": {"a": 9.668, "b": 8.135, "c": 10.326, "beta": 117.27}, "sites": [["Zn", "2a", 0.0635, 0, 0.2366], ["Zn", "2a", 0.0664, 0.3882, 0.2273], ["Zn", "2a", 0.1936, 0.7517, 0.0823], ["Zn", "2a", 0.2518, 0.0068, 0.7402], ["Zn", "2a", 0.2607, 0.3816, 0.7376], ["Zn", "2a", 0.285, 0.7031, 0.3885], ["Zn", "2a", 0.3976, 0.4536, 0.2069], ["Zn", "2a", 0.4403, 0.0301, 0.2824], ["V", "2a", 0.0425, 0.7037, 0.5565], ["V", "2a", 0.144, 0.1748, 0.0035], ["V", "2a", 0.3598, 0.1894, 0.5202], ["V", "2a", 0.4678, 0.6776, 0.9696], ["O", "2a", 0.0115, 0.1824, 0.0794], ["O", "2a", 0.0581, 0.878, 0.6616], ["O", "2a", 0.0796, 0.5307, 0.6683], ["O", "2a", 0.0716, 0.3144, 0.8707], ["O", "2a", 0.131, 0.1964, 0.6013], ["O", "2a", 0.1377, 0.9768, 0.9455], ["O", "2a", 0.1848, 0.718, 0.5096], ["O", "2a", 0.1863, 0.1892, 0.3658], ["O", "2a", 0.2214, 0.5411, 0.2342], ["O", "2a", 0.2591, 0.8911, 0.2555], ["O", "2a", 0.3205, 0.2277, 0.1486], ["O", "2a", 0.3456, 0.195, 0.8852], ["O", "2a", 0.3461, 0.6294, 0.0454], ["O", "2a", 0.3825, 0.3713, 0.6076], ["O", "2a", 0.3972, 0.0253, 0.6404], ["O", "2a", 0.4154, 0.8555, 0.878], ["O", "2a", 0.4482, 0.5263, 0.8454], ["O", "2a", 0.4987, 0.1765, 0.4597]], "relaxed_in": "r²SCAN", "starting_structure": "a measured one from the Crystallography Open Database"}, "values": {"host_band_gap_eV": 3.99, "stable_charges": [4, 3, 2, 1, 0], "transition_levels": [{"charges": "+4/+3", "above_valence_band_eV": 0.42, "below_conduction_band_eV": 3.57}, {"charges": "+3/+2", "above_valence_band_eV": 0.79, "below_conduction_band_eV": 3.21}, {"charges": "+2/+1", "above_valence_band_eV": 1.16, "below_conduction_band_eV": 2.83}, {"charges": "+1/0", "above_valence_band_eV": 2.04, "below_conduction_band_eV": 1.95}], "formation_energy_with_fermi_level_at_valence_band_top_eV": {"+5": -4.01, "+4": -4.05, "+3": -3.63, "+2": -2.84, "+1": -1.68, "0": 0.36}, "formation_energy_with_fermi_level_in_mid_gap_eV": 0.31, "growth_for_these_energies": {"favours_the_defect": "most", "chemical_potentials_from_elements_at_0_K_eV": {"Mn": -1.9, "Zn": -0.94}, "in_equilibrium_with": ["the phases into which the crystal would decompose, in its place", "solid ZnO from the Materials Project", "solid Mn₂V₂O₇"]}, "unpaired_electrons": {"+4": 1, "+3": 2, "+2": 3, "+1": 4, "0": 5}, "capture_of_a_carrier": {"charge_before": 0, "captures": "hole", "zero_phonon_line_eV": 2.04, "relaxation_energy_eV": 0.89, "mean_phonon_energy_meV": 61, "huang_rhys_factor": 14.6, "classical_barrier_to_nonradiative_capture_eV": 0.37, "emission_peak_if_radiative_eV": 1.15, "emission_width_at_300_K_eV": 0.6}}, "ground_state": {"method": "r²SCAN", "program": "our DFT code", "energy_above_hull_meV_per_atom": 8, "magnetic_order": "none"}, "notes_on_the_results": {"notes": ["Charges from +5 to −1 were calculated, in a supercell of 120 atoms whose images lie 10.4 Å apart. There, at one mean-value k-point, away from Γ, VASP relaxed 40 defect structures with PBEsol, and then, with r²SCAN, the best at each charge that the defect held. A relaxation stops, often at its first step in the second functional, once it is predicted to gain under 4 meV more in the first or 8 meV in the second, and that gain is counted. One that runs out of steps may have up to 50 meV left. The size correction (after Kumagai and Oba) uses a static permittivity of 10.6 to 14.1 by axis. Of the two sites on which it settled, it is on the one that is lowest at a charge of +3, by 0.81 eV in PBEsol. Its other charges were started only there, and on another site its levels may differ. Of the eight sites that Zn has, only three were calculated.", "Aligned by the mean electrostatic potential, HSE06's valence-band top lies 0.80 eV below r²SCAN's, and its conduction-band bottom 0.51 eV above r²SCAN's, whose gap is 2.68 eV with the supercell's settings. Unless it is said below, a deep level stays put while those edges move, so its depth changes by that edge's shift.", "At a charge of +3, with two unpaired electrons and 88% of the atoms' spin on one Mn, it has 4 O at 1.67 to 1.73 Å, where Zn had 4 O at 1.90 to 1.99 Å. At a charge of +2, with three unpaired electrons and 91% of the atoms' spin on one Mn, it has 4 O at 1.75 to 1.83 Å, where Zn had 4 O at 1.90 to 1.99 Å. At a charge of +4, with one unpaired electron and 80% of the atoms' spin on one Mn, it has 4 O at 1.62 to 1.68 Å, where Zn had 4 O at 1.90 to 1.99 Å, and one Zn atom has moved 1.0 Å away from the defect's site. At a charge of +1, with four unpaired electrons and 94% of the atoms' spin on one Mn, it has 4 O at 1.80 to 1.98 Å, where Zn had 4 O at 1.90 to 1.99 Å. At a charge of 0, with five unpaired electrons and 91% of the atoms' spin on one Mn, it has 4 O at 1.92 to 2.04 Å, where Zn had 4 O at 1.90 to 1.99 Å.", "These energies put the crystal 8 meV per atom above its competing phases of other formulas, which is within the functional's error, so it is taken as level with them, which narrows the chemical potentials' range or fixes them.", "At a charge of 0 the defect can capture a hole from the valence-band top, which frees 2.04 eV. The atoms then move, by 2.8 amu^½ Å in mass-weighted distance, and give 0.89 eV to phonons, so the emission peaks at 1.15 eV. Of that relaxation, 0.25 eV is the correction for the cell's size, mostly for the ions' polarisation beyond it. The motion and its forces are only those within the cell. By the forces that set off that motion, the phonons' mean energy is 61 meV, and so the Huang–Rhys factor is 15. That makes the band 0.55 eV wide at half its height in the cold, and 0.60 eV at 300 K. The two states' parabolas cross 0.37 eV up, which is the classical barrier to capture without light. Any error in HSE06's gap passes into these energies. Stiff modes rule the phonons' mean energy, so the Huang–Rhys factor is a lower bound. This isn't the light of a transition within Mn's own d or f shells, which wasn't calculated. The hole is taken from its band's edge, though by this method it first traps itself in this crystal, by 0.64 eV, which would lower the zero-phonon line by as much. In our tests in GaN, this method's emission peaks were 0.15 to 0.9 eV too low.", "It didn't settle on every site, so a lower one may have been missed. Where Mn has a partly filled d or f shell, its levels are less sure, since r²SCAN misplaces such a shell.", "These numbers aren't settled, and are only for information. With the Fermi level at the valence-band top, the formation energy came out at 8.12 eV at a charge of −1.", "O₂ is taken as no richer than at 1000 K and 1 bar, and all else is at 0 K. Elemental Mn is taken as antiferromagnetic, body-centred cubic δ-Mn. That came out below α-Mn, the real form at room temperature, in the collinear magnetic orders that we calculated. With the Fermi level less than 1.68 eV above the valence-band top its energy is below zero, so it would form until it had pushed the Fermi level back.", "At a charge of +5, where it isn't stable, the last carriers may be the band's own, which only so small a cell holds near the defect. The size correction reaches 2.6 eV, so the energy at a charge of +5 and +4 is less sure. The level (+4/+3) lies inside r²SCAN's own valence band, and would leave the gap if it moved with that edge to HSE06's. The level (+3/+2) lies inside r²SCAN's own valence band, and would leave the gap if it moved with that edge to HSE06's. By this method, the last hole at a charge of +4 and +3 is bound hardly more deeply, if at all, than one that traps itself in the perfect crystal, which gains 0.64 eV with its self-interaction avoided. So it may belong or pass to the host, and those charges may not be stable. Only the nearest neighbours are listed, so longer bonds may be left out. In such a compound of V, HSE06's gap may be too wide as well as too narrow, and the levels' depths err with it. The edges' error also passes into the formation energies of charged states, and of those with a shallow or localised carrier."]}, "run_times": {"this_property": ["Our DFT code, r²SCAN single point (60 atoms, 16 k-points): 45 s on 4 vCPUs (Intel Xeon 6975P-C).", "Our DFT code, HSE06 single point with band energies (60 atoms, 20 k-points, bands at 2 k-points): 34 min on 32 vCPUs (AMD EPYC).", "Our DFT code, r²SCAN single point with band energies (60 atoms, 30 k-points, bands at 4 k-points): 80 s on 4 vCPUs (AMD EPYC 9R45).", "Our DFT code, r²SCAN DFPT Γ-point phonons, permittivity and Born charges with their ground state (60 atoms, 24 k-points, further k-points of its own for the field's response): 14 min on 16 vCPUs (AMD EPYC).", "pydefect, finite-size charge corrections, 42 runs: 2 to 3 s each on 4 vCPUs, summing to 1.8 min.", "Its runs, timed or not, include those on the perfect crystal, and any on an element, but not those behind its hull of competing phases."]}}